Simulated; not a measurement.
{"formula": "Hf3NiRh2Al3", "space_group": "P-62m", "property": "relaxed structure and formation energy", "method": {"name": "r²SCAN", "program": "dft", "known_error": "On alloys and other crystals with few anions or none in our tests, it missed measured formation enthalpies by 0.05 eV per atom and volumes by 1.5% on average. Its competing phases and elements may have used one too. Put on one zero, their energies agreed within 0.13 meV per atom in nine of ten, but about one magnetic run in fifty ended in another state."}, "notes": ["A learned potential took the relaxation's first steps, and DFT finished it. No distortion of lower symmetry was looked for, except any that an order of spins or orbitals brings, so the crystal may be unstable against one.", "The values with spin–orbit coupling rest on a further run, with no atom moved. All the others leave it out.", "The hull is built from a list of measured and predicted phases of these elements, in the same method. Most of those were relaxed by a learned potential and then loosely by DFT, which in a few left the potential's cell as it was.", "In our tests the cohesive energies of 22 transition metals missed by 0.4 eV per atom on average, and a compound carries its elements' errors in proportion.", "The states at the Fermi level are averaged over about 0.1 eV.", "The formation energy is relative to hcp Hf, ferromagnetic fcc Ni, fcc Rh and fcc Al.", "Our list of phases has no other structure of this formula, so none was compared."], "structure": {"cell": {"a": 7.132, "c": 3.339}, "sites": [["Hf", "3f", 0.4016, 0, 0], ["Ni", "1a", 0, 0, 0], ["Rh", "2d", "1/3", "2/3", 0.5], ["Al", "3g", 0.7513, 0, 0.5]], "relaxed_in": "r²SCAN", "before_relaxation": {"source": "a calculated one from the Open Quantum Materials Database", "space_group": "P-62m", "cell": {"a": 7.135, "c": 3.386}, "sites": [["Hf", "3f", 0.4013, 0, 0], ["Ni", "1a", 0, 0, 0], ["Rh", "2d", "1/3", "2/3", 0.5], ["Al", "3g", 0.7491, 0, 0.5]]}}, "values": {"formation_energy_eV_per_atom": -0.837, "energy_above_hull_meV_per_atom": 0, "cohesive_energy_eV_per_atom": 5.88, "band_gap_eV": 0.0, "states_at_fermi_level_per_eV_per_atom": 0.56, "unenhanced_sommerfeld_coefficient_mJ_per_K2_per_mol_of_atoms": 1.33, "density_g_per_cm3": 9.95, "volume_Å3_per_atom": 16.34, "magnetic_order": "none", "formation_energy_with_spin_orbit_eV_per_atom": -0.839, "band_gap_with_spin_orbit_eV": 0.0, "states_at_fermi_level_with_spin_orbit_per_eV_per_atom": 0.53, "dimensions_of_bonding": 3, "is_polar": false, "nearest_neighbours_Å": {"Ni–Al": 2.44, "Rh–Al": 2.73, "Hf–Rh": 2.74}, "neighbours": {"Hf": "4 Rh at 2.74 Å, 1 Ni at 2.86 Å, 6 Al (2 at 3.00 and 4 at 3.01 Å) and 2 Hf at 3.34 Å", "Ni": "6 Al at 2.44 Å and 3 Hf at 2.86 Å", "Rh": "3 Al at 2.73 Å and 6 Hf at 2.74 Å", "Al": "2 Ni at 2.44 Å (87° apart), 2 Rh at 2.73 Å and 6 Hf (2 at 3.00 and 4 at 3.01 Å)"}, "shortest_distances_of_other_pairs_Å": {"Al–Al": 3.07, "Ni–Ni": 3.34, "Rh–Rh": 3.34}, "lowest_mixture_of_other_formulas": [{"formula": "HfRhAl", "space_group": "Pnma", "share_of_atoms": 0.667, "formation_energy_eV_per_atom": -0.913, "structure_is_from": "our own calculations"}, {"formula": "HfNiAl", "space_group": "P-62m", "share_of_atoms": 0.333, "formation_energy_eV_per_atom": -0.674, "structure_is_from": "the Materials Project"}], "energy_above_that_mixture_meV_per_atom": -4}, "notes_on_the_results": {"notes": ["The relaxed crystal is itself among the listed phases, one from OQMD.", "No lower state came from starting with parallel or opposed spins."]}, "run_times": {"relaxation_and_ground_state": ["The learned potential PET-OMat, first guess at the structure, which DFT may not use (9 atoms): 8 s on 4 vCPUs (Intel Xeon).", "r²SCAN single point, 10 runs: from 12 s (9 atoms, 250 k-points, light settings) to 42 s (18 atoms, 5×5×5 k-mesh, spin-polarised, light settings) on 4 vCPUs (AMD EPYC), summing to 3.9 min.", "r²SCAN single point (18 atoms, 180 k-points, spin-polarised, light settings): 43 s on 16 vCPUs (AMD EPYC).", "r²SCAN relaxation (9 atoms, 297 k-points, 7 steps): 29 s on 4 vCPUs (AMD EPYC).", "r²SCAN relaxation (9 atoms, 686 k-points, 7 steps): 22 s on 16 vCPUs (AMD EPYC).", "r²SCAN single point with band energies (9 atoms, 432 k-points, bands at 144 k-points): 13 s on 16 vCPUs (AMD EPYC).", "r²SCAN single point with density of states (9 atoms, 144 k-points, 1,152-point k-mesh for the density of states): 25 s on 4 vCPUs (AMD EPYC).", "r²SCAN+SOC single point with density of states (9 atoms, 144 k-points, 1,152-point k-mesh for the density of states): 32 s on 16 vCPUs (AMD EPYC).", "Together these used 49 vCPU-minutes."]}}